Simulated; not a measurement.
{"title": "The residual resistivity of NiAl (CsCl type) with Sb on sites of Al, 11.8 for each 100 of all its sites, which is 24% of its Al sites", "composition, at.%": {"Ni": 50.0, "Al": 38.2, "Sb": 11.8}, "the perfect crystal": "NiAl (CsCl type), Pm-3m (221)", "series": ["The residual resistivity of NiAl (CsCl type) with Sb on sites of Al", "The residual resistivity of NiAl (CsCl type) with defects, about 12 for each 100 of all the crystal's sites", "The residual resistivity of aluminides with Sb on sites of Al, about 12 for each 100 of all the crystal's sites"], "method": "The Kubo–Greenwood formula, summed by our own script on the levels and velocities of plane-wave PAW DFT in VASP 6.6.1, in r²SCAN, PBEsol and LDA, all on structures that PBEsol relaxed at 400 eV on 2×2×2 k-points. Each method has one self-consistent run on each cell, on 8 other inequivalent k-points, at 400 eV, with a Gaussian smearing of 0.1 eV and the PBE PAW datasets Al, Ni and Sb. These cells have no spin, since PBEsol, begun with parallel moments, had kept none over 0.15 μB by the end of its relaxation, though its iterations can lose weak ones. A periodic cell conducts perfectly by itself, so each one's conductivity, as a mean over directions, was summed with an added scattering rate η of 0.1 to 0.5 eV (a Lorentzian's half width), and fitted to 1/(ρ + aη) + cη. The result is the cells' mean ρ, and the extrapolation is our own. The atoms are at rest, so it leaves out phonons, as well as grain boundaries, surfaces, spin–orbit coupling and localisation beyond the cell.", "structures found by": "Three supercells of different shapes each had 106 Ni and 106 Al sites. In each, 25 random Al atoms were replaced by Sb. Each cell was shaken and relaxed on the learned potential PET-MAD, and PBEsol then relaxed its atoms and its cell. The disorder is frozen in, and wasn't annealed. We didn't calculate whether the crystal would hold so much, or would hold it in this form, so a real film may instead have other defects, clusters or a second phase.", "our tests": "We compared about 680 of our results with about 3 defects for each 100 sites, in PBEsol, with the dilute limit by another method and program, which they needn't match exactly. In hosts with ample carriers, about 530 defects with no spin gave a median of 0.99 times that limit, with four fifths between 0.78 and 1.22 times, and all between 0.3 and 2.5. Another 70 weak scatterers, whose limit is under 5 µΩ·cm, gave 0.8 to 2.3 times, and 34 that were run with spin 0.2 to 1.9. In semimetals and other hosts with few carriers, 46 gave 0.1 to 3.3 times. That leaves out the cases that we call unresolved and ten whose guests lay in another place, and no larger amount was compared. The functionals share these errors, so their spread is no bound on them.", "lab check": "This method narrowly passed its lab check on crystals. r²SCAN (or PBEsol, for three with moments) was off by a factor of 1.32 on average, where our limit for passing is 1.35, against the measured residual resistivities of 21 crystals with 2 to 26% of vacancies or solutes. It gave 0.6 to 1.3 times the measured value, but 3.5 times for one nitride whose perfect crystal is unstable. It put in the right order all ten pairs that differ only in amount, and whose measured values differ by over 20%. None had interstitials or exchanged atoms, and none was of NiAl, TiN, Ru, Mo, Rh or Ir.", "doubts": ["Some of these results are doubtful; see the notes after them."], "results": {"r²SCAN": {"the residual resistivity, in µΩ·cm": 32.8, "the same from each cell alone, µΩ·cm": [31.1, 41.9, 25.5], "the same from η of 0.2 to 0.6 eV, µΩ·cm": 34.9, "the same for the perfect crystal, which should give zero, µΩ·cm": 0.3, "states at the Fermi level, per eV and atom": 0.34, "the perfect crystal's states there": 0.38}, "PBEsol": {"the residual resistivity, in µΩ·cm": 33.3, "the same from each cell alone, µΩ·cm": [30.4, 41.5, 28.0], "the same from η of 0.2 to 0.6 eV, µΩ·cm": 35.3, "the same for the perfect crystal, which should give zero, µΩ·cm": 0.3, "states at the Fermi level, per eV and atom": 0.36, "the perfect crystal's states there": 0.39}, "LDA": {"the residual resistivity, in µΩ·cm": 33.4, "the same from each cell alone, µΩ·cm": [29.8, 41.3, 28.9], "the same from η of 0.2 to 0.6 eV, µΩ·cm": 35.4, "the same for the perfect crystal, which should give zero, µΩ·cm": 0.3, "states at the Fermi level, per eV and atom": 0.36, "the perfect crystal's states there": 0.39}}, "the methods' range, as % of their mean": 2, "the resistivity over the number of defects for each 100 of all the sites, µΩ·cm": {"r²SCAN": 2.8, "PBEsol": 2.8, "LDA": 2.8}, "each element's rough share of the states at the Fermi level within the atoms' spheres, in r²SCAN, %": {"Ni": 85, "Al": 7, "Sb": 8}, "the relaxed cells, in PBEsol": {"density, g/cm³": 7.02, "the perfect crystal's density, g/cm³": 6.1, "swelling over the perfect crystal with as many sites, % by volume (unsure by 0.5 points or more)": 9.5, "the largest principal strain of any cell against the perfect crystal, at equal volumes, % (unsure by up to 2 points)": 3.2, "rms move of the atoms from their sites, Å": 0.21, "shortest and typical distance from an atom of the first element to the nearest of the second, Å": {"Sb–Sb": [2.99, 3.16], "Sb–Al": [2.76, 2.9], "Sb–Ni": [2.45, 2.55], "Al–Al": [2.67, 2.81], "Al–Ni": [2.3, 2.44], "Ni–Ni": [2.6, 2.77]}}, "the first cell": {"vectors, Å": [[0.077, -11.767, 5.827], [3.054, -5.985, -11.819], [14.652, 2.828, 2.881]], "atoms, Å": [["Al", 4.66, -10.56, -7.59], ["Al", 4.7, -16.31, -4.57], ["Al", 4.72, -13.43, -4.59], ["Al", 4.43, -10.26, -1.47], ["Al", 4.35, -10.22, 1.35], ["Al", 4.39, -10.2, 4.35], ["Al", 4.52, -7.31, -4.3], ["Al", 4.46, -7.48, -1.48], ["Al", 4.44, -7.42, 1.36], ["Al", 4.47, -7.39, 4.31], ["Al", 4.67, -4.57, -7.6], ["Al", 4.47, -4.53, 1.42], ["Al", 7.48, -10.53, -7.57], ["Al", 4.26, -13.02, 1.39], ["Al", 4.41, -1.54, 1.44], ["Al", 7.54, -16.24, -4.53], ["Al", 7.49, -13.36, -4.55], ["Al", 7.62, -13.34, -1.67], ["Al", 7.53, -10.5, -4.55], ["Al", 7.37, -10.38, -1.53], ["Al", 7.4, -10.26, 1.34], ["Al", 7.59, -7.54, -7.59], ["Al", 7.48, -7.51, -1.42], ["Al", 7.44, -7.47, 1.41], ["Al", 7.38, -7.47, 4.22], ["Al", 7.55, -4.59, -7.59], ["Al", 7.57, -4.63, -1.41], ["Al", 7.46, -4.63, 1.36], ["Al", 7.56, -1.69, -1.48], ["Al", 10.42, -7.46, -7.46], ["Al", 10.51, -16.29, -4.49], ["Al", 10.46, -13.47, -1.6], ["Al", 10.29, -10.3, -4.52], ["Al", 10.38, -10.36, 1.46], ["Al", 10.43, -10.39, 4.28], ["Al", 10.4, -7.5, -4.52], ["Al", 10.37, -7.46, -1.5], ["Al", 10.36, -7.5, 1.41], ["Al", 10.37, -7.52, 4.23], ["Al", 13.47, -13.5, -4.57], ["Al", 10.42, -4.59, -7.49], ["Al", 10.43, -4.67, -4.52], ["Al", 10.36, -4.63, -1.51], ["Al", 10.34, -4.57, 1.39], ["Al", 10.4, -4.52, 4.26], ["Al", 10.36, -1.59, -1.47], ["Al", 10.35, -1.53, 1.41], ["Al", 13.25, -7.53, -7.47], ["Al", 10.2, 1.4, 1.42], ["Al", 13.36, -13.45, -1.52], ["Al", 13.31, -10.41, -1.48], ["Al", 13.25, -10.4, 1.37], ["Al", 13.27, -10.37, 4.25], ["Al", 13.19, -7.43, -4.51], ["Al", 13.19, -7.47, -1.51], ["Al", 13.22, -7.47, 1.4], ["Al", 13.24, -7.46, 4.32], ["Al", 13.25, -7.42, 7.27], ["Al", 13.26, -4.56, -7.4], ["Al", 13.22, -4.57, -4.51], ["Al", 13.14, -4.6, -1.54], ["Al", 13.2, -4.63, 1.41], ["Al", 13.25, -4.62, 4.25], ["Al", 13.24, -1.65, -4.47], ["Al", 13.11, -1.61, -1.64], ["Al", 16.21, -4.54, -7.38], ["Al", 16.3, -13.47, -1.66], ["Al", 16.03, -10.27, 1.43], ["Al", 1.43, -13.03, 1.45], ["Al", 16.06, -7.48, -1.45], ["Al", 1.45, -10.25, -1.49], ["Al", 1.51, -10.28, 1.4], ["Al", 1.54, -10.27, 4.38], ["Al", 16.15, -4.57, -4.6], ["Al", 1.47, -7.47, -1.44], ["Al", 1.53, -7.45, 1.41], ["Al", 4.68, -13.41, -7.51], ["Al", 1.49, -4.42, -1.38], ["Al", 1.6, -4.46, 1.39], ["Al", 1.48, -1.33, -1.42], ["Al", 4.57, -7.42, -10.45], ["Ni", 0.22, -5.96, 2.79], ["Ni", 3.16, -17.66, -5.91], ["Ni", 3.23, -14.86, -5.93], ["Ni", 3.31, -14.92, -3.2], ["Ni", 3.3, -11.98, -6.01], ["Ni", 2.88, -11.65, -2.87], ["Ni", 2.89, -11.68, -0.11], ["Ni", 2.95, -11.65, 2.91], ["Ni", 3.16, -8.91, -9.04], ["Ni", 3.27, -8.82, -5.83], ["Ni", 3.03, -8.88, -2.97], ["Ni", 2.94, -8.85, -0.07], ["Ni", 2.99, -8.84, 2.85], ["Ni", 3.11, -5.99, -8.94], ["Ni", 3.18, -6.12, -6.11], ["Ni", 2.84, -6.06, -2.83], ["Ni", 2.89, -6.04, -0.03], ["Ni", 3.0, -5.99, 2.79], ["Ni", 2.8, -14.43, 0.05], ["Ni", 2.83, -2.7, -2.91], ["Ni", 2.91, -2.91, -0.03], ["Ni", 3.0, 0.04, 0.03], ["Ni", 6.1, -14.81, -6.01], ["Ni", 6.11, -14.8, -3.08], ["Ni", 6.08, -11.93, -6.05], ["Ni", 6.14, -11.9, -3.02], ["Ni", 5.83, -11.64, -0.06], ["Ni", 5.75, -11.53, 2.72], ["Ni", 6.1, -9.05, -9.01], ["Ni", 6.1, -9.16, -6.15], ["Ni", 5.96, -8.88, -2.87], ["Ni", 5.93, -8.88, -0.07], ["Ni", 5.85, -8.84, 2.79], ["Ni", 5.88, -8.83, 5.83], ["Ni", 6.11, -6.03, -9.0], ["Ni", 6.06, -5.97, -6.12], ["Ni", 6.1, -6.08, -2.84], ["Ni", 6.03, -6.07, -0.04], ["Ni", 5.89, -6.03, 2.8], ["Ni", 6.17, -3.15, -6.23], ["Ni", 6.09, -3.14, -2.76], ["Ni", 6.06, -3.15, -0.04], ["Ni", 5.87, -3.07, 2.81], ["Ni", 5.82, 0.11, 0.13], ["Ni", 9.02, -14.84, -3.09], ["Ni", 8.91, -11.9, -6.03], ["Ni", 8.9, -11.83, -3.08], ["Ni", 8.79, -11.82, -0.03], ["Ni", 8.92, -11.86, 2.88], ["Ni", 8.95, -9.01, -6.14], ["Ni", 8.89, -8.97, -2.94], ["Ni", 8.92, -8.94, -0.02], ["Ni", 8.92, -8.94, 2.83], ["Ni", 8.96, -8.9, 5.74], ["Ni", 8.94, -6.01, -8.98], ["Ni", 8.98, -6.08, -6.1], ["Ni", 8.97, -6.12, -2.94], ["Ni", 8.94, -6.07, -0.01], ["Ni", 8.95, -6.06, 2.84], ["Ni", 8.95, -3.15, -6.16], ["Ni", 8.99, -3.14, -2.82], ["Ni", 8.96, -3.12, -0.05], ["Ni", 8.97, -3.05, 2.82], ["Ni", 8.94, -0.09, -0.11], ["Ni", 11.99, -14.87, -3.07], ["Ni", 8.99, -6.12, 5.59], ["Ni", 11.95, -12.02, -2.87], ["Ni", 11.97, -11.96, -0.11], ["Ni", 11.87, -11.84, 2.85], ["Ni", 11.83, -8.89, -6.0], ["Ni", 11.8, -8.88, -3.02], ["Ni", 11.83, -8.92, -0.02], ["Ni", 11.83, -8.94, 2.84], ["Ni", 11.77, -8.89, 5.71], ["Ni", 11.91, -6.02, -8.89], ["Ni", 11.82, -6.05, -6.02], ["Ni", 11.77, -6.05, -3.02], ["Ni", 11.77, -6.04, -0.02], ["Ni", 11.78, -6.02, 2.85], ["Ni", 11.71, -6.08, 5.67], ["Ni", 11.81, -3.17, -5.98], ["Ni", 11.78, -3.18, -2.98], ["Ni", 11.73, -3.15, -0.12], ["Ni", 11.71, -3.1, 2.82], ["Ni", 11.71, -0.05, -0.14], ["Ni", 11.57, 0.02, 3.0], ["Ni", 14.75, -14.84, -2.96], ["Ni", 14.74, -12.05, -2.98], ["Ni", 14.68, -11.93, -0.07], ["Ni", 14.69, -11.82, 2.79], ["Ni", 14.62, -8.95, -5.96], ["Ni", 14.59, -8.87, -2.95], ["Ni", 14.64, -8.88, -0.06], ["Ni", 14.64, -8.86, 2.85], ["Ni", 14.71, -8.85, 5.79], ["Ni", 14.67, -6.02, -5.96], ["Ni", 14.53, -6.04, -3.03], ["Ni", 14.61, -6.02, -0.05], ["Ni", 14.67, -6.04, 2.85], ["Ni", 14.79, -6.08, 5.71], ["Ni", 14.71, -3.12, -5.96], ["Ni", 14.58, -3.14, -3.05], ["Ni", 14.7, -3.32, -0.06], ["Ni", 14.76, -3.19, 2.88], ["Ni", 14.65, 0.18, 0.06], ["Ni", 14.78, -0.04, 2.89], ["Sb", 4.5, -13.3, -1.56], ["Sb", 4.58, -10.43, -4.43], ["Sb", 4.65, -7.56, -7.52], ["Sb", 4.42, -4.32, -4.65], ["Sb", 4.43, -4.6, -1.45], ["Sb", 4.54, -1.4, -1.49], ["Sb", 7.39, -10.38, 4.33], ["Sb", 7.45, -7.61, -4.56], ["Sb", 10.5, -13.32, -4.57], ["Sb", 7.57, -4.54, -4.48], ["Sb", 7.43, -4.51, 4.29], ["Sb", 7.17, -13.22, 1.39], ["Sb", 7.41, -1.55, 1.41], ["Sb", 10.39, -10.47, -1.5], ["Sb", 10.32, -1.64, -4.47], ["Sb", 13.19, -10.52, -4.51], ["Sb", 16.36, -10.58, -4.68], ["Sb", 13.27, -1.68, 1.26], ["Sb", 13.18, -1.6, 4.34], ["Sb", 13.11, 1.5, 1.51], ["Sb", 16.28, -10.47, -1.51], ["Sb", 16.29, -7.44, -4.35], ["Sb", 16.18, -4.64, -1.66], ["Sb", 16.28, -1.59, -4.53], ["Sb", 15.95, -1.46, -1.34]]}, "notes_on_the_results": {"doubts": ["A cell changed its shape by 3%, which a film's surroundings might not allow."]}, "run_times": ["relaxations with the learned potential PET-MAD, and not DFT, 4 runs (212 atoms): 27 to 641 s each on 4 vCPUs (AMD EPYC, Intel Xeon).", "PBEsol test for moments, in VASP, 4 runs (212 atoms): 1,815 to 2,285 s each on 32 vCPUs (AMD EPYC, Intel Xeon).", "PBEsol relaxation, in VASP, 9 runs (212 atoms): 535 to 6,386 s each on 32 vCPUs (AMD EPYC, Intel Xeon).", "r²SCAN single point with optical matrix elements, in VASP, 6 runs (212 atoms): 2,941 to 4,568 s each on 32 vCPUs (AMD EPYC, Intel Xeon).", "PBEsol single point with optical matrix elements, in VASP, 6 runs (212 atoms): 1,692 to 2,274 s each on 32 vCPUs (AMD EPYC, Intel Xeon).", "LDA single point with optical matrix elements, in VASP, 6 runs (212 atoms): 1,559 to 3,003 s each on 32 vCPUs (AMD EPYC, Intel Xeon)."]}